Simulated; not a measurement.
{"formula": "NaInUCl6", "space_group": "P-31c", "property": "electric field gradients and quadrupole couplings", "method": {"name": "r²SCAN+U (U = 1 eV on uranium)", "program": "dft", "known_error": "In our tests on 74 crystals, none a known magnet or with a U, 83 quadrupole couplings lay typically 10% from the measured ones, but small ones can be far off, and in four salts with nearly degenerate d orbitals Fe's Mössbauer splittings were mostly 1.6 to 3 times too large."}, "notes": ["The gradients are for atoms at rest. Vzz is the tensor's principal value of largest size. A coupling is the size of eQVzz/h, for the isotope's tabulated quadrupole moment Q (Stone, IAEA, INDC(NDS)-0833, 2021).", "Spin–orbit coupling is left out, which can move the gradients at and beside In and U. In our tests it moved some heavy elements' by next to nothing, and Bi's in Bi₂Se₃ by over half.", "The gradients are those of the magnetic state, whose order, uneven filling of the orbitals or slight distortion can give a site a gradient or an asymmetry that the structure's symmetry forbids. Where it makes a site's atoms differ, the largest is given. An NQR line leaves out the hyperfine field of that order, which would split it.", "The remaining notes are on the crystal's structure and ground state.", "The ground state's moments on uranium are the spins alone, without the orbital moments that spin–orbit coupling brings. The real moments on uranium, and their order, may be quite different, or they may vanish.", "In our tests on UO₂, CeO₂ and CeF₃, the gap in r²SCAN+U was about 1 to 3 eV too narrow (against the measured gaps in Chen and Kaltsoyannis, J. Phys. Chem. C 126, 11426, 2022; Lukens et al., Chemical Science, 2023; and Itoh et al., Journal of Luminescence, 2009).", "With spin–orbit coupling a gap in r²SCAN+U is usually too narrow, so it needn't be nearer the real one than the gap without.", "r²SCAN+U can choose the wrong magnetic order, or give one to a crystal that really has none."], "caution": "The crystal's structure or ground state is in some doubt; see the notes after the results.", "values": {"sites": {"Na": {"Vzz_1e21_V_per_m2": 0.086, "asymmetry": 0.0, "isotope": "23Na", "quadrupole_coupling_size_MHz": 0.215, "highest_NQR_line_MHz": 0.108}, "In": {"Vzz_1e21_V_per_m2": -0.198, "asymmetry": 0.0, "isotope": "115In", "quadrupole_coupling_size_MHz": 3.69, "highest_NQR_line_MHz": 0.615}, "U": {"Vzz_1e21_V_per_m2": null}, "Cl": {"Vzz_1e21_V_per_m2": 4.08, "asymmetry": 0.67, "Vzz_axis": "towards a neighbouring U", "isotope": "35Cl", "quadrupole_coupling_size_MHz": 8.06, "highest_NQR_line_MHz": 4.32}}}, "structure": {"cell": {"a": 7.091, "c": 13.426}, "sites": [["Na", "2c", "1/3", "2/3", 0.25], ["In", "2b", 0, 0, 0], ["U", "2d", "2/3", "1/3", 0.25], ["Cl", "12i", 0.0178, 0.3756, 0.6362]], "relaxed_in": "r²SCAN+U (U = 1 eV on uranium)", "starting_structure": "a calculated one from the Alexandria database"}, "ground_state": {"method": "r²SCAN+U", "program": "dft", "energy_above_hull_meV_per_atom": 58, "magnetic_order": "ferromagnetic", "kind_of_order_is_decided_in_this_method": false}, "notes_on_the_results": {"notes": ["In 10²¹ V/m², Vzz comes out as +8.12 (asymmetry 0.00) at U. That isn't given as a value, since the f shell may be partly filled, and this calculation can't be relied on for which of its orbitals are filled.", "By Löwdin's projections, Cl's p orbital along the axis of Vzz holds 1.73 electrons, and the two across it 1.85 each on average. These counts move charge from anions to cations, so they compare only between sites with like neighbours, and to about 0.03 electron. In our tests an imbalance of under 0.2 electron followed the gradient poorly.", "The remaining notes are on the crystal's structure and ground state.", "The magnetic order is undecided, since the lowest states are too close to rank with confidence. The spins lie 7.1 Å or more apart and hardly couple, so they would be paramagnetic at all but the lowest temperatures.", "The gap depends on the order: in r²SCAN+U and on the same k-points, another state, with opposed spins and no net moment, has a gap that is 0.11 eV wider.", "The electrons with a U may settle in several states, and this is the lowest that a search found in this cell."]}, "run_times": {"this_property": ["r²SCAN+U single point with electric field gradients (18 atoms, 75 k-points, spin-polarised): 31 s on 16 vCPUs (Intel Xeon).", "r²SCAN+U single point (18 atoms, 75 k-points, spin-polarised): 22 s on 16 vCPUs (AMD EPYC).", "Together these used 14 vCPU-minutes."]}}